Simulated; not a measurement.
{"formula": "La4O3Br4", "space_group": "Pmm2", "property": "orbital make-up of the electronic states", "method": {"name": "r²SCAN, with Löwdin's projections of the states", "program": "our DFT code", "known_error": "In our tests on 61 crystals, our DFT code and VASP agreed within 0.05 eV on a centre and 1 point on a share nine times in ten, but another choice of orbitals often changes a share by 10 to 60% of itself, and typically moves a centre by 0.1 eV, or by 0.3 for an early metal's d and 0.7 for a metal's p."}, "notes": ["Our DFT code projects the states on free atoms' orbitals, made orthogonal by Löwdin's method, and our own script averages over energy, so counts and shares are approximate.", "A shell's centre is the mean energy of the middle 80% of its filled states, over all its element's atoms, and its marks are the means around their 10% and 90% points. Its count includes its share of the bonds, so a formally empty shell has one too.", "What a shell has below the lowest energy that is counted, as in the 2s bands of N, O and F, is left out, so its count can be short.", "Energies are from the valence-band top, and states are counted down to −12 eV. A shell may have gaps between its marks, so its centre is a mean and needn't be a level. Weight in a distant band can pull a mark far out, and the centre too.", "The shares of the highest filled and the lowest empty state are means over any states that are degenerate with them. Those within 0.3 eV can differ, since a flatter band nearby can outweigh that state.", "The rest of the states lies in shells that aren't named, such as most elements' outer s, or in no orbital, as between the atoms. Most metals' empty p shells aren't projected on, so their neighbours' counts and shares take in part of that weight.", "The d shell of La is wide enough to take in part of the neighbours' states, so its weight in the filled states can be too high.", "The f shell of La is empty in the free atom, so its count is mixed in from other states, and its weight in the filled states depends much on the projection.", "r²SCAN puts the empty f levels of La too low, so their share of the lowest empty states can be too high.", "These states are calculated without spin–orbit coupling, which would split Br 4p."], "structure": {"cell": {"a": 4.13, "b": 8.29, "c": 7.534}, "sites": [["La", "1a", 0, 0, 0], ["La", "1b", 0, 0.5, 0.0093], ["La", "2h", 0.5, 0.2457, 0.6776], ["O", "1c", 0.5, 0, 0.8408], ["O", "2g", 0, 0.2539, 0.8414], ["Br", "1a", 0, 0, 0.4781], ["Br", "1b", 0, 0.5, 0.4938], ["Br", "2h", 0.5, 0.2523, 0.198]], "relaxed_in": "r²SCAN", "starting_structure": "a calculated one from the Open Quantum Materials Database"}, "values": {"filled_shells": {"La 5d": {"electrons_per_atom": 1.4, "centre_eV": -4.33, "lower_mark_eV": -6.3, "upper_mark_eV": -0.1}, "La 4f": {"electrons_per_atom": 0.2, "centre_eV": -4.42, "lower_mark_eV": -5.7, "upper_mark_eV": -1.0}, "O 2p": {"electrons_per_atom": 4.7, "centre_eV": -5.0, "lower_mark_eV": -6.0, "upper_mark_eV": -4.1}, "Br 4p": {"electrons_per_atom": 5.4, "centre_eV": -5.16, "lower_mark_eV": -6.4, "upper_mark_eV": -4.1}}, "shares_within_0.3_eV_of_the_valence_band_top_percent": {"La 5d": 74, "La 4f": 6, "Br 4p": 4, "O 2p": 1, "the rest": 16}, "shares_within_0.3_eV_of_the_conduction_band_bottom_percent": {"La 5d": 55, "La 4f": 34, "Br 4p": 2, "O 2p": 2, "the rest": 7}, "shares_of_the_highest_filled_state_percent": {"La 5d": 74, "Br 4p": 8, "La 4f": 5, "O 2p": 1, "the rest": 11}, "shares_of_the_lowest_empty_state_percent": {"La 5d": 62, "La 4f": 25, "Br 4p": 2, "O 2p": 1, "the rest": 10}}, "ground_state": {"method": "r²SCAN", "program": "our DFT code", "energy_above_hull_meV_per_atom": 4, "magnetic_order": "none"}, "notes_on_the_results": {"notes": ["The remaining notes are on the crystal's structure and ground state.", "At its size, the gap in r²SCAN is typically 20 to 40% too narrow, by our tests, and can be under half the real one."]}, "run_times": {"this_property": ["Our DFT code, r²SCAN single point with density of states (11 atoms, 112 k-points, 784-point k-mesh for the density of states): 59 s on 16 vCPUs (Intel Xeon)."]}}